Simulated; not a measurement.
{"formula": "Zr2Pd9Sn", "space_group": "P4/mmm", "property": "relaxed structure and formation energy", "method": {"name": "r²SCAN", "program": "dft", "known_error": "On alloys and other crystals with few anions or none in our tests, it missed measured formation enthalpies by 0.05 eV per atom and volumes by 1.5% on average. Its competing phases and elements may have used any of our builds. Put on one zero, their energies agreed within 0.13 meV per atom in nine of ten, but about one magnetic run in fifty ended in another state."}, "notes": ["A learned potential took the relaxation's first steps, and DFT finished it. No distortion of lower symmetry was looked for, except any that an order of spins or orbitals brings, so the crystal may be unstable against one.", "The values with spin–orbit coupling rest on a further run, with no atom moved. All the others leave it out.", "The hull is built from a list of measured and predicted phases of these elements, in the same method. Most of those were relaxed by a learned potential and then loosely by DFT, which in a few left the potential's cell as it was.", "In our tests the cohesive energies of 22 transition metals missed by 0.4 eV per atom on average, and a compound carries its elements' errors in proportion.", "The states at the Fermi level are averaged over about 0.1 eV.", "A label such as Pd1 counts that element's sites, in the structure's order.", "The formation energy is relative to ω-Zr (lower in r²SCAN than its usual form), fcc Pd (ferromagnetic in r²SCAN, unlike the real metal; the moments lower that metal by about 10 meV per Pd atom) and grey Sn.", "Our list of phases has no other structure of this formula, so none was compared.", "r²SCAN puts grey tin, the reference for Sn, about 0.1 eV per atom too far below white tin, the metal (against the real difference in Mehl et al., arXiv:2010.07168). So a metal's formation energy can be about 0.1 eV too high for each Sn atom, as our fit to measured intermetallics also finds, with a wide scatter. That changes its energy above the hull only where elemental Sn is a competing phase."], "structure": {"cell": {"a": 3.999, "c": 11.999}, "sites": [["Zr", "2g", 0, 0, 0.3329], ["Pd", "1c", 0.5, 0.5, 0], ["Pd", "2e", 0, 0.5, 0.5], ["Pd", "2h", 0.5, 0.5, 0.3339], ["Pd", "4i", 0, 0.5, 0.1695], ["Sn", "1a", 0, 0, 0]], "relaxed_in": "r²SCAN", "before_relaxation": {"source": "a calculated one from the Alexandria database", "space_group": "P4/mmm", "cell": {"a": 4.036, "c": 12.12}, "sites": [["Zr", "2g", 0, 0, 0.3326], ["Pd", "1c", 0.5, 0.5, 0], ["Pd", "2e", 0, 0.5, 0.5], ["Pd", "2h", 0.5, 0.5, 0.334], ["Pd", "4i", 0, 0.5, 0.1697], ["Sn", "1a", 0, 0, 0]]}}, "values": {"formation_energy_eV_per_atom": -0.734, "energy_above_hull_meV_per_atom": 0, "cohesive_energy_eV_per_atom": 5.03, "band_gap_eV": 0.0, "states_at_fermi_level_per_eV_per_atom": 0.17, "unenhanced_sommerfeld_coefficient_mJ_per_K2_per_mol_of_atoms": 0.39, "density_g_per_cm3": 10.9, "volume_Å3_per_atom": 15.99, "magnetic_order": "none", "formation_energy_with_spin_orbit_eV_per_atom": -0.731, "band_gap_with_spin_orbit_eV": 0.0, "states_at_fermi_level_with_spin_orbit_per_eV_per_atom": 0.17, "dimensions_of_bonding": 3, "is_polar": false, "nearest_neighbours_Å": {"Zr–Pd": 2.8, "Pd–Pd": 2.81, "Pd–Sn": 2.83}, "neighbours": {"Zr": "12 Pd (4 at 2.80 and 8 at 2.83 Å) [cuboctahedron]", "Pd1": "4 Sn at 2.83 Å and 8 Pd at 2.85 Å [cuboctahedron]", "Pd2": "8 Pd (4 at 2.82 and 4 at 2.83 Å) and 4 Zr at 2.83 Å [cuboctahedron]", "Pd3": "8 Pd (4 at 2.81 and 4 at 2.82 Å) and 4 Zr at 2.83 Å [cuboctahedron]", "Pd4": "2 Zr at 2.80 Å, 8 Pd (2 at 2.81, 4 at 2.83 and 2 at 2.85 Å) and 2 Sn at 2.85 Å [cuboctahedron]", "Sn": "12 Pd (4 at 2.83 and 8 at 2.85 Å) [cuboctahedron]"}, "shortest_distances_of_other_pairs_Å": {"Zr–Sn": 3.99, "Zr–Zr": 4.0, "Sn–Sn": 4.0}, "lowest_mixture_of_other_formulas": [{"formula": "ZrPd6Sn", "space_group": "P4/mmm", "share_of_atoms": 0.667, "formation_energy_eV_per_atom": -0.678, "structure_is_from": "Alexandria"}, {"formula": "ZrPd3", "space_group": "P6_3/mmc", "share_of_atoms": 0.333, "formation_energy_eV_per_atom": -0.847, "structure_is_from": "the Materials Project"}], "energy_above_that_mixture_meV_per_atom": 0}, "notes_on_the_results": {"notes": ["The relaxed crystal is itself among the listed phases, one from Alexandria.", "No lower state came from starting with parallel spins."]}, "run_times": {"relaxation_and_ground_state": ["The learned potential PET-MAD, first guess at the structure, which DFT may not use (12 atoms): 15 s on 4 vCPUs (AMD EPYC).", "r²SCAN single point, 5 runs (12 atoms): from 12 s (243 k-points, light settings) to 24 s (486 k-points) on 4 vCPUs (AMD EPYC), summing to 94 s.", "r²SCAN relaxation (12 atoms, 196 k-points, 5 steps): 17 s on 16 vCPUs (Intel Xeon).", "r²SCAN single point with band energies (12 atoms, 256 k-points, bands at 126 k-points): 13 s on 16 vCPUs (AMD EPYC).", "r²SCAN single point with density of states (12 atoms, 150 k-points, 1,200-point k-mesh for the density of states): 9 s on 16 vCPUs (AMD EPYC).", "r²SCAN+SOC single point with density of states (12 atoms, 150 k-points, 1,200-point k-mesh for the density of states): 35 s on 16 vCPUs (AMD EPYC).", "Together these used 27 vCPU-minutes."]}}